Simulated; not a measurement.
{"material": "amorphous SiO₂/largely crystalline HfO₂ with an oxide layer of 50% Gd and 50% Sm, at 3.6×10¹⁴ cations/cm²", "family": "thinner and thicker dipole layers between amorphous silica and largely crystalline hafnia", "design": {"dopant": "Sm", "codopant": "Gd", "share": 50, "cations": 4}, "added_cations_1e14_per_cm2": {"Gd": 1.81, "Sm": 1.81}, "method": "Learned potentials made this structure. NEP89 quenched the two films, and PET-MAD relaxed them, and then, with every mass set to 25 u, melted the middle of the stack at 5000 K, held it at 3200 K for 4.5 ps, cooled it to 1400 K in 9 ps and then to 100 K, and relaxed it. r²SCAN in VASP at 420 eV (PAW, Γ point, dipole correction) then relaxed it for up to 12 steps, towards 0.12 eV/Å. Atoms tagged 0 stayed where the potentials put them, and those tagged 2 moved as one body. A threshold shift is the vacuum step of a blank, which is the same stack with a layer of HfO₂, less this stack's. The learned potential is poor for open 4f shells, so it melted Y in place of Gd, and only the DFT relaxation tells the two apart. There Gd is trivalent, with its 4f electrons held in the core, so their levels are left out of the gap. The learned potential is poor for open 4f shells, so it melted Y in place of Sm, and only the DFT relaxation tells the two apart. There Sm is trivalent, with its 4f electrons held in the core, so their levels are left out of the gap. Our DFT code has no PAW file of Eu, Gd or Yb with 4f in the core, so VASP calculated these cells. The undoped ones are our DFT code's. The blank's layer has as many cations as this one. What HSE06 adds to the blank is taken from a blank with eight. No cell was tested for whether bonds still join the silica to the hafnia.", "check_against_measurements": "At this dose the method failed its check. With La, Al and Y, mean shifts from the blank were 0.165 V off, where predicting no shift gives 0.166, though the three came out in the measured order. From the stack with no layer, which wasn't the check's zero, they were 0.05 V off. The measured values were interpolated or scaled from other doses, and the other elements and quantities are unchecked at this one. Measured with Gd alone, in other stacks: about −0.35 V from a cap of unknown dose, though +0.11 V without the gate's silicon overlayer (Caraveo-Frescas et al., Applied Physics Letters, 2012). No measured shift was compared for Sm.", "limits": "There is no silicon channel, gate metal or fixed charge, and the layer was put at the interface by hand. The potentials have no explicit long-range electrostatics. PET-MAD's energies favour large dipoles more than r²SCAN's do, so it probably exaggerates differences between layers. The slab's free faces can set its gap. The melt's height is fixed by an assumed volume for each oxide, which the added thickness mostly repeats.", "note": "This is one small glass. Its step scatters from glass to glass by 0.6 to 1.2 V, depending on the layer, so only the mean of many is a prediction. A state's shares are of its weight inside VASP's PAW spheres, and another division would give other shares.", "caution": "Some of these results are doubtful; see the notes after them.", "zero_of_the_shifts": "The blank only adds HfO₂ to HfO₂, which should shift nothing, yet its vacuum step lies 0.21 ± 0.05 V from that of the stack with no layer, for an unknown cause. So the zero of these shifts is unsure by about that much, and those from the blank were mostly more negative than the measured ones.", "threshold_shift_of_all_cells_V": {"mean": -0.301, "standard_error": 0.076, "cells": 128, "mean_from_the_stack_with_no_layer": -0.088}, "r2SCAN": {"vacuum_step_hafnia_less_silica_eV": -0.082, "slab_gap_eV": 2.725, "highest_filled_state_shares": {"O": 0.93, "Si": 0.01, "Hf": 0.02, "Sm": 0.01, "Gd": 0.03}, "lowest_empty_state_shares": {"O": 0.59, "Si": 0.41, "Hf": 0.0, "Sm": 0.0, "Gd": 0.0}, "threshold_shift_V": -0.835, "largest_force_left_eV_per_angstrom": 0.355, "dopants": {"Gd": {"effective_coordination_number": 4.44, "oxygen_bond_angstrom": 2.213, "share_of_its_oxygens_on_Si": 0.56, "share_of_its_oxygens_on_Hf": 0.44}, "Sm": {"effective_coordination_number": 4.17, "oxygen_bond_angstrom": 2.249, "share_of_its_oxygens_on_Si": 0.62, "share_of_its_oxygens_on_Hf": 0.38}}, "Si_O_Si_bridges": 42, "oxygens_on_one_Si": 11, "O_O_bonds": 0}, "structure_from_the_learned_potentials": {"cell_angstrom": [10.5, 10.5, 28.0], "elements": "O Si O O O O O O Si Si O O O Si O O O Si O O Si O O O Si Si O Si Si Si Si O O O O O O Si Si O Si O Si O O O O O Si Si O O O Si O O O Si O O Si O Si O O Si Si O O O O O Hf O O O Hf O O O O O O O O O Hf O Hf O O O O O O O Hf O O O O O Hf O Hf O O O Hf O Hf Hf Hf O O O Hf O Hf Hf O O O Hf Hf O Hf O Hf O O Hf O O O Hf O Hf Hf Hf O Hf O O Sm Gd O O O O Sm O O Gd", "tags": "1100001100011111010100011011000110001000100101011100010010010101011010002121112222112222121221221112211112122222121211112112212221221111121221111111111111", "positions_angstrom": [[0.619, 4.423, 11.758], [0.387, 1.572, 8.979], [7.84, 9.416, 5.748], [8.157, 5.403, 7.537], [1.144, 0.239, 5.994], [3.814, 4.537, 5.735], [7.081, 8.546, 10.104], [6.906, 0.823, 9.709], [5.002, 1.686, 6.27], [2.759, 5.348, 6.697], [5.724, 2.92, 5.524], [3.901, 1.219, 12.15], [4.822, 9.919, 10.359], [4.528, 10.284, 11.958], [4.34, 4.344, 12.365], [6.956, 4.578, 11.935], [7.448, 3.324, 9.045], [10.49, 5.591, 10.885], [1.737, 1.59, 8.116], [3.518, 9.16, 12.537], [8.158, 5.497, 5.909], [0.932, 2.723, 5.796], [3.029, 6.828, 6.116], [9.426, 5.042, 9.789], [0.32, 7.878, 11.434], [9.995, 9.21, 8.8], [10.103, 8.876, 10.369], [0.107, 2.851, 11.864], [6.322, 9.556, 6.314], [4.019, 7.942, 6.732], [8.679, 4.283, 8.587], [5.323, 5.586, 10.108], [1.096, 6.723, 10.482], [1.177, 5.092, 6.596], [6.14, 9.698, 7.931], [0.122, 8.522, 5.751], [1.89, 3.222, 15.169], [4.744, 5.787, 8.594], [5.435, 4.437, 5.978], [9.903, 0.354, 8.849], [5.439, 4.308, 11.236], [5.652, 0.36, 5.653], [0.051, 3.935, 6.374], [7.252, 2.798, 14.054], [9.838, 3.474, 7.769], [1.106, 2.137, 12.807], [8.956, 8.503, 7.787], [9.001, 2.82, 12.051], [2.527, 8.467, 13.618], [6.252, 2.206, 9.202], [4.578, 7.365, 8.168], [5.369, 8.294, 5.9], [9.338, 4.465, 5.42], [6.903, 9.17, 13.563], [8.583, 6.984, 5.509], [2.973, 9.179, 6.641], [0.33, 2.402, 10.262], [1.333, 9.26, 6.598], [5.412, 1.902, 7.815], [5.347, 2.968, 10.304], [9.041, 8.372, 6.165], [8.239, 8.812, 12.757], [1.845, 1.586, 6.497], [6.135, 7.668, 13.478], [5.596, 4.886, 7.541], [8.026, 3.756, 13.02], [6.248, 9.793, 9.573], [3.397, 1.702, 6.087], [1.096, 8.377, 12.71], [3.217, 5.222, 8.28], [0.969, 8.95, 8.155], [6.674, 5.241, 5.28], [6.365, 7.795, 22.294], [4.508, 2.675, 15.324], [10.321, 6.057, 22.667], [0.962, 6.243, 18.778], [7.698, 9.61, 16.909], [9.284, 4.682, 16.807], [2.263, 9.553, 22.714], [5.068, 9.544, 22.664], [2.581, 4.298, 20.89], [10.362, 4.309, 20.704], [3.85, 9.549, 18.975], [6.525, 1.223, 17.076], [2.263, 6.047, 22.708], [7.837, 0.799, 20.903], [6.363, 0.796, 22.29], [7.509, 9.549, 22.72], [10.258, 4.386, 18.564], [10.368, 0.8, 20.707], [7.088, 9.664, 15.074], [10.313, 2.56, 22.658], [2.587, 0.798, 20.899], [2.283, 9.389, 14.962], [5.118, 7.79, 20.705], [7.84, 7.803, 20.909], [2.551, 9.666, 16.906], [1.52, 3.958, 17.724], [6.357, 9.481, 18.463], [5.111, 4.295, 20.698], [2.257, 2.552, 22.709], [4.176, 2.556, 18.884], [5.154, 0.682, 18.457], [9.14, 9.538, 19.123], [2.87, 2.642, 16.763], [10.37, 7.814, 20.714], [0.957, 9.158, 18.005], [7.834, 4.304, 20.897], [3.701, 6.047, 21.181], [7.504, 2.549, 22.709], [8.952, 6.053, 21.193], [1.114, 4.301, 22.287], [2.379, 5.975, 17.422], [5.116, 0.791, 20.703], [1.513, 1.128, 17.394], [5.066, 6.04, 22.659], [5.098, 7.814, 18.458], [9.194, 0.371, 16.87], [10.104, 7.778, 18.574], [7.553, 5.905, 17.159], [5.062, 2.548, 22.656], [8.729, 7.752, 17.07], [3.522, 7.75, 17.029], [1.119, 7.803, 22.297], [1.114, 0.802, 22.292], [3.822, 6.117, 19.097], [3.703, 9.548, 21.186], [7.509, 6.046, 22.718], [8.947, 2.553, 21.184], [6.154, 7.512, 16.678], [10.319, 9.561, 22.678], [3.698, 2.549, 21.179], [6.315, 6.144, 18.761], [6.732, 3.85, 17.711], [6.53, 5.078, 15.563], [6.38, 2.934, 15.834], [1.161, 6.283, 15.962], [6.359, 4.297, 22.286], [10.324, 0.666, 18.398], [8.956, 9.553, 21.198], [2.588, 7.8, 20.902], [5.111, 4.459, 18.637], [9.56, 2.513, 18.993], [8.971, 5.991, 19.063], [7.417, 7.176, 11.702], [5.008, 6.618, 14.989], [3.889, 0.671, 16.899], [5.946, 10.207, 12.759], [3.908, 4.622, 16.979], [3.125, 7.047, 14.037], [0.178, 4.662, 15.104], [8.986, 4.822, 13.719], [9.641, 6.709, 11.776], [3.216, 2.737, 13.37]]}, "structure_after_r2SCAN": {"cell_angstrom": [10.5, 10.5, 28.0], "elements": "O Si O O O O O O Si Si O O O Si O O O Si O O Si O O O Si Si O Si Si Si Si O O O O O O Si Si O Si O Si O O O O O Si Si O O O Si O O O Si O O Si O Si O O Si Si O O O O O Hf O O O Hf O O O O O O O O O Hf O Hf O O O O O O O Hf O O O O O Hf O Hf O O O Hf O Hf Hf Hf O O O Hf O Hf Hf O O O Hf Hf O Hf O Hf O O Hf O O O Hf O Hf Hf Hf O Hf O O Sm Gd O O O O Sm O O Gd", "tags": "1100001100011111010100011011000110001000100101011100010010010101011010002121112222112222121221221112211112122222121211112112212221221111121221111111111111", "positions_angstrom": [[0.406, 4.34, 11.905], [0.361, 1.598, 8.959], [7.84, 9.416, 5.748], [8.157, 5.403, 7.537], [1.144, 0.239, 5.994], [3.814, 4.537, 5.735], [6.972, 8.545, 10.153], [6.803, 0.839, 9.764], [5.002, 1.686, 6.27], [2.759, 5.348, 6.697], [5.724, 2.92, 5.524], [3.876, 1.37, 11.946], [4.672, 9.918, 10.247], [4.368, 10.37, 11.822], [4.051, 4.406, 12.234], [6.676, 4.358, 11.806], [7.448, 3.324, 9.045], [10.404, 5.56, 10.992], [1.737, 1.59, 8.116], [3.253, 9.406, 12.485], [8.158, 5.497, 5.909], [0.932, 2.723, 5.796], [3.029, 6.828, 6.116], [9.401, 5.045, 9.813], [0.206, 7.883, 11.42], [9.995, 9.21, 8.8], [9.974, 8.804, 10.321], [-0.102, 2.741, 11.817], [6.322, 9.556, 6.314], [4.019, 7.942, 6.732], [8.679, 4.283, 8.587], [5.241, 5.617, 10.114], [1.052, 6.668, 10.605], [1.177, 5.092, 6.596], [6.14, 9.698, 7.931], [0.122, 8.522, 5.751], [1.432, 3.298, 14.89], [4.744, 5.787, 8.594], [5.435, 4.437, 5.978], [9.903, 0.354, 8.849], [5.182, 4.272, 11.139], [5.652, 0.36, 5.653], [0.051, 3.935, 6.374], [6.993, 2.79, 14.034], [9.838, 3.474, 7.769], [0.926, 1.858, 12.56], [8.956, 8.503, 7.787], [8.808, 2.714, 12.08], [2.191, 8.758, 13.534], [6.21, 2.226, 9.199], [4.578, 7.365, 8.168], [5.369, 8.294, 5.9], [9.338, 4.465, 5.42], [6.54, 9.134, 13.556], [8.583, 6.984, 5.509], [2.973, 9.179, 6.641], [0.135, 2.535, 10.155], [1.333, 9.26, 6.598], [5.412, 1.902, 7.815], [5.143, 3.013, 10.119], [9.041, 8.372, 6.165], [7.969, 8.697, 12.965], [1.845, 1.586, 6.497], [5.713, 7.674, 13.366], [5.596, 4.886, 7.541], [7.718, 3.67, 12.907], [6.165, 9.792, 9.586], [3.397, 1.702, 6.087], [0.821, 8.687, 12.599], [3.217, 5.222, 8.28], [0.969, 8.95, 8.155], [6.674, 5.241, 5.28], [5.598, 8.076, 22.009], [4.111, 2.94, 15.202], [9.554, 6.338, 22.383], [0.246, 6.551, 18.396], [7.134, 10.048, 16.85], [8.636, 4.943, 16.611], [1.496, 9.834, 22.43], [4.301, 9.825, 22.379], [1.815, 4.578, 20.606], [9.595, 4.589, 20.419], [3.11, 9.864, 18.72], [5.988, 1.418, 16.994], [1.497, 6.328, 22.424], [7.071, 1.079, 20.618], [5.597, 1.077, 22.006], [6.743, 9.83, 22.436], [9.621, 4.675, 18.308], [9.602, 1.081, 20.422], [6.513, 9.704, 15.048], [9.547, 2.841, 22.373], [1.82, 1.079, 20.615], [1.865, 9.698, 14.828], [4.352, 8.071, 20.421], [7.073, 8.084, 20.625], [1.908, 9.973, 16.788], [0.838, 4.244, 17.345], [5.592, 9.67, 18.172], [4.344, 4.575, 20.413], [1.491, 2.833, 22.425], [3.474, 2.84, 18.591], [4.47, 0.918, 18.247], [8.365, 9.875, 18.799], [2.308, 2.895, 16.568], [9.603, 8.095, 20.43], [0.212, 9.478, 17.765], [7.067, 4.585, 20.613], [2.935, 6.328, 20.896], [6.738, 2.83, 22.424], [8.185, 6.334, 20.909], [0.347, 4.582, 22.003], [1.729, 6.286, 17.1], [4.35, 1.072, 20.418], [0.935, 1.434, 17.274], [4.3, 6.321, 22.375], [4.384, 8.018, 18.206], [8.625, 0.803, 16.604], [9.391, 8.071, 18.326], [6.904, 6.159, 17.018], [4.296, 2.829, 22.372], [7.964, 8.031, 16.91], [2.742, 8.073, 16.922], [0.353, 8.084, 22.013], [0.348, 1.082, 22.007], [3.09, 6.344, 18.834], [2.936, 9.829, 20.901], [6.743, 6.326, 22.434], [8.18, 2.834, 20.899], [5.313, 7.446, 16.452], [9.553, 9.842, 22.394], [2.931, 2.829, 20.895], [5.626, 6.393, 18.621], [6.069, 4.097, 17.565], [6.18, 5.148, 15.335], [5.974, 3.123, 15.726], [0.596, 6.521, 15.577], [5.593, 4.578, 22.001], [9.7, 0.982, 18.178], [8.189, 9.834, 20.913], [1.821, 8.081, 20.618], [4.419, 4.741, 18.388], [8.91, 2.811, 18.729], [8.278, 6.256, 18.807], [7.249, 7.036, 11.782], [4.469, 6.463, 14.705], [3.288, 0.959, 16.656], [5.785, 10.206, 12.595], [3.273, 4.937, 16.68], [2.667, 7.283, 13.883], [-0.347, 4.754, 14.929], [8.502, 4.958, 13.412], [9.571, 6.726, 11.826], [2.908, 2.747, 13.212]]}, "notes_on_the_results": {"known_limit": "Where our DFT code holds a lanthanide's 4f shell in the core, it uses pslibrary's PAW files with an added f projector. That projector was set by agreement with VASP, so a repeat in VASP isn't wholly independent. "}, "run_times": ["melt and quench of 2 cells with the learned potential PET-MAD, 64 runs (154 atoms): 2,703 to 4,880 s each on 4 vCPUs (AMD EPYC).", "r²SCAN relaxation in VASP, 128 runs (154 atoms): 825 to 3,685 s each on 16 vCPUs (AMD EPYC, Intel Xeon).", "HSE06 single point in VASP, 4 runs (154 atoms): 1,452 to 1,565 s each on 16 vCPUs (AMD EPYC)."]}